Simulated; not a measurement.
{"fragment": "Al(CH3CH(CH2)CH3)(hfac)", "formula": "AlC9H10O2F6", "abbreviations": {"CH3CH(CH2)CH3": "isobutyl, C4H9", "hfac": "hexafluoroacetylacetonate, C5HO2F6"}, "face": "θ-CuAl₂(101)", "about": "Part of a network of reactions for the thermal atomic layer deposition of CuAl2 on itself. The slab was cut from the crystal at rev-vdW-DF2's lattice (a = 6.044, c = 4.870 Å), and is 6.3 Å thick, with its lowest 42% of atoms held and Al and Cu outermost. In rev-vdW-DF2 its surface energy is 20% above that of the lowest face that was tried, (001), at chemical potentials midway between those of the film's equilibria with its two neighbouring solids. In rev-vdW-DF2's tests of this slab with Cl, CO and an adatom, a finer k-mesh than the energies' moved an energy of adsorption by up to 0.03 eV (2.5%), a wider cell (where the site was the same) by 0.01 eV (1.1%), and more held layers by 0.11 eV (10.4%), where the percentages are of those energies' mean size. By rev-vdW-DF2's static energies this ending would take up more Al even at the film's Al-poor limit, so a lone fragment here binds to a face that would probably be partly covered. The film is taken to be this form of the crystal, though it may grow in another, or be amorphous.", "method": "Plane-wave PAW DFT. rev-vdW-DF2 made the structures and vibrations, from starts that learned potentials proposed, and r²SCAN+rVV10, optB88-vdW and RPBE are single points on those structures. optB88-vdW is close kin to rev-vdW-DF2, so their agreement shows little, and RPBE has no dispersion, so it binds large fragments too weakly. A star marks what is adsorbed. Each fragment is alone in its cell on a clean face, where a film that grows is crowded and rough. Energies are electronic, with no zero-point energy unless they say so. The slab is Al64Cu32, with its lowest 40 atoms held, in a cell of 1.88 nm² by 25 Å, with a dipole correction. Its k-mesh is 2×2 shifted for structures and 2×2 shifted for energies, which are extrapolated from a Gaussian smearing of 0.2 eV. Each energy had a search for lower electronic states. rev-vdW-DF2's also tested for a magnet, and the other methods have spin only where it found one. Free molecules and solids were relaxed in rev-vdW-DF2 too, in cells and meshes of their own, and each method has one cutoff for them and the slab. Atoms count as bonded within 1.22 times the sum of their covalent radii plus 0.1 Å, and hollows of different stacking aren't told apart. Wavenumbers are with the slab held still, so by the reduced mass the stretch of a bond to one of its atoms is too low, by up to about half where that atom is much the lighter.", "search": "The learned potential PET-MAD relaxed 112 starts, which were made by docking it at random sites. It then tried 96 changes to the lowest. Another learned potential relaxed 144 more starts. DFT relaxed 4 of the proposed structures.", "known_errors": ["Against 9 binding energies of H, O and small molecules on Ru, Rh and Ir, derived from measurements, the mean absolute error was 0.33 eV (29% of the mean size) in rev-vdW-DF2, 0.49 (43%) in r²SCAN+rVV10, 0.33 (29%) in optB88-vdW and 0.29 (25%) in RPBE. In rev-vdW-DF2, all of them were too strong. RPBE's error is mostly that of NH₃ and two alkanes, which it binds too weakly or not at all. In rev-vdW-DF2, 7 differences between them of over 0.2 eV (0.61 on average) were 25% off, and 100% had the right sign. So rev-vdW-DF2 missed our pass mark (0.2 eV and 25%, with differences under 50% off and 85% right in sign). Trends between faces are barely tested. No measured case had a halogen, a precursor or a large ligand, or was on Mo or a compound.", "In all 26 whole reactions that were checked against tabulated enthalpies (of metal halides, carbonyls and RuO₄), all four methods put the way from the gaseous precursor to the film too far uphill, by a mean 1.6 to 1.9 eV a molecule (47% to 57% of the mean size). Their spread doesn't show this error, and how it's shared among the steps is unknown.", "A random 75 early fragments were searched again, about three times as hard and from another seed. In rev-vdW-DF2 that found a state over 0.1 eV lower (3% of a mean formation energy) in 6 of them, by at most 0.8 eV. The larger ones among them had had about 50 to 65 starts on PET-MAD, where later ones have 112."], "first_starts_that_became_something_else_on_PET-MAD": {"Al(CF2C(O)CHC(CF3)O)(CH3CH(CH2)CH3)* + F*": 16, "Al(CF2C(O)CHC(CF3)O)(CH3CH(CH2)CH3)F*": 5, "Al(CF3C(O)CHC(CF)O)(CH3CH(CH2)CH3)* + 2 F*": 4, "Al(hfac)* + CH3CH(CH2)CH3*": 1, "others": 4}, "formation_energy_eV": {"reaction": "Al(solid) + 9 CH4(g) + 2 H2O(g) + 6 HF(g) → Al(CH3CH(CH2)CH3)(hfac)* + 18 H2(g)", "rev-vdW-DF2": 8.6, "r²SCAN+rVV10": 9.41, "optB88-vdW": 7.88, "RPBE": 12.87, "range": "4.99 eV, 51% of their mean size (1.53 eV without RPBE)", "signs": "agree"}, "in_rev-vdW-DF2": {"bonded": "Al to 2 Al and 1 Cu; O to 1 Al (×2); C to 1 Al", "bonds_to_the_slab_Å": {"Al1–Cu(s)": [2.41], "Al1–Al(s)": [2.98, 2.99], "O15–Al(s)": [1.95], "C19–Al(s)": [2.15], "O20–Al(s)": [1.96]}, "own_bonds_Å": {"Al1–C2": 1.97, "C2–C5": 1.54, "C5–C7": 1.53, "C5–C11": 1.53, "Al1–O15": 1.89, "O15–C16": 1.38, "C16–C17": 1.34, "C17–C19": 1.48, "Al1–O20": 1.88, "C19–O20": 1.45, "C19–C21": 1.53, "C21–F22": 1.36, "C21–F23": 1.36, "C21–F24": 1.36, "C16–C25": 1.51, "C25–F26": 1.36, "C25–F27": 1.35, "C25–F28": 1.36}, "bader_charge_e": -1.17, "bader_charges_e": {"Al1": 2.19, "C2": -0.68, "C5": 0.1, "C7": 0.02, "C11": 0.01, "O15": -1.44, "C16": 0.48, "C17": -0.02, "C19": -0.0, "O20": -1.41, "C21": 1.71, "F22": -0.66, "F23": -0.64, "F24": -0.62, "C25": 1.74, "F26": -0.64, "F27": -0.63, "F28": -0.62}, "work_function_eV": {"clean": 4.58, "with_it": 4.64}, "d_band_centre_of_the_bonded_atoms_when_clean_eV": -3.3, "largest_move_of_a_slab_atom_Å": 0.46, "poses_and_their_eV_above_it_on_the_structures_mesh": [["Al to 2 Al and 1 Cu; O to 1 Al (×2); C to 1 Al", 0.0], ["Al to 3 Al; O to 1 Al (×2); C to 1 Cu", 0.09], ["Al to 2 Al and 1 Cu; O to 1 Al (×2); C to 1 Al", 0.09]], "structure_Å": "Al1 0.00 0.00 1.92; C2 0.55 -0.50 3.75; H3 -0.32 -0.19 4.36; H4 1.37 0.19 4.03; C5 0.94 -1.94 4.09; H6 1.04 -2.02 5.19; C7 2.30 -2.31 3.49; H8 2.59 -3.34 3.75; H9 3.10 -1.63 3.85; H10 2.29 -2.25 2.39; C11 -0.14 -2.94 3.66; H12 -0.25 -2.95 2.56; H13 -1.12 -2.68 4.09; H14 0.11 -3.97 3.97; O15 -0.27 1.87 1.96; C16 -1.44 2.31 2.56; C17 -2.60 1.64 2.51; H18 -3.44 2.10 3.04; C19 -2.92 0.37 1.83; O20 -1.76 -0.43 1.46; C21 -3.79 -0.45 2.78; F22 -4.11 -1.67 2.29; F23 -4.95 0.20 3.04; F24 -3.18 -0.67 3.99; C25 -1.25 3.54 3.41; F26 -0.66 4.56 2.72; F27 -2.42 4.01 3.90; F28 -0.43 3.27 4.46; Al(s) -1.56 -1.27 -0.30; Cu(s) 0.80 -0.04 -0.35; Al(s) 0.40 2.40 0.21; Al(s) -3.90 0.91 0.00"}, "run_times": ["a search for a fragment's poses with the learned potential PET-MAD (124 atoms): 2,086 s on 16 vCPUs (Intel Xeon).", "relaxations with a learned potential, and not DFT (124 atoms): 36 s on one shared H100.", "rev-vdW-DF2 relaxation of a slab, 5 runs (96 to 124 atoms): 142 to 551 s each on 16 vCPUs (AMD EPYC, Intel Xeon).", "rev-vdW-DF2 single point on a slab, with a search for lower electronic states, 4 runs (96 to 124 atoms): 40 to 200 s each on 16 vCPUs (AMD EPYC, Intel Xeon).", "r²SCAN+rVV10 single point on a slab, with a search for lower electronic states, 2 runs (96 to 124 atoms): 136 to 147 s each on 16 vCPUs (AMD EPYC, Intel Xeon).", "optB88-vdW single point on a slab, with a search for lower electronic states, 2 runs (96 to 124 atoms): 31 to 165 s each on 16 vCPUs (AMD EPYC, Intel Xeon).", "RPBE single point on a slab, with a search for lower electronic states, 2 runs (96 to 124 atoms): 27 to 29 s each on 16 vCPUs (AMD EPYC).", "rev-vdW-DF2 force constants of an adsorbate by finite differences in the DFT code, 5 runs (124 atoms): 697 to 1,063 s each on 16 vCPUs (AMD EPYC, Intel Xeon)."]}